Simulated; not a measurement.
{"material": "Ta₂Co on AlN(10-10)", "family": "contacts to nitride semiconductors", "design": {"semiconductor": "AlN", "face": "(10-10)", "contact": "Ta2Co"}, "name": "Ta₂Co on AlN(10-10)", "semiconductor": "AlN", "semiconductor_face": "(10-10)", "contact": "Ta2Co", "contact_structure": "relaxed from COD 1524529", "contact_space_group": "I4/mcm", "spin": "none, so any magnetic order is left out", "terminating_element": null, "segregated_element": null, "method": "Periodic cells of alternating semiconductor and contact, each with two interfaces and its own orientation of the contact, which takes the strain. The learned potential PET-MAD chose each cell's endings and arrangement. Our DFT code then relaxed all but the semiconductor's middle in r²SCAN (PAW, 480 eV). A barrier joins r²SCAN's Fermi level to the bulk's HSE06 band edges through the electrostatic potential in that middle, with spin–orbit coupling in the valence edge. It and the interface energy are means of the cell's two interfaces. The interface energy is against the bulk semiconductor and the strained contact, whose strain energy is the learned potential's, at the chemical potentials given, which are in the middle of any range that is left free, and against the pure element for any added atoms. That with no reservoir has each cell at the potentials that favour it least, of those that the two crystals allow. A relaxation has settled once its forces are under 0.12 eV/Å and the next step promises under 0.03 eV, or once they are under 0.35 eV/Å and two steps have gained under 0.03 eV.", "check_against_measurements": {"summary": "This method failed its comparison with measurements on such contacts. Against published electron barriers of 13 contacts on GaN and AlN, it was 1.16 eV off (root mean square), though studies of n-type and p-type layers differ by more than that among themselves. Within one study, the difference between two contacts was 1.00 eV off, which is worse than the 0.42 eV of predicting none. AlGaN₂, BN, most compounds and interface energies are unchecked. That comparison came before the search was made to favour stoichiometric faces, and a rerun of most of its cases was still worse than predicting none. The calculated gaps of GaN and AlN are 3.15 and 5.61 eV, against a measured 3.43 (Liu et al., MRS Proceedings) and 6.02 (Physical Review B 82, 075208, 2010). So these values are this method's, and aren't known to be a real contact's.", "properties": {}}, "notes": ["with one cell, the barrier is that of the arrangement found, and another search could give a different one", "every interface is clean and at 0 K; the search lets the outer 3 to 4 Å of each crystal mix, which for a reactive metal can take up most or all of the contact, as that may be only 11 Å thick", "the search is short and can miss the lowest arrangement, and the barriers have no image lowering or band bending", "the k-mesh is shifted to leave out the zone's centre, so states at a band's very edge aren't sampled; a negative barrier means that the Fermi level lies in the band, and its size is rough", "VASP supplied the band edges' small steps from the k-mesh to the true extrema, and the spin–orbit shift", "in choosing the cells, any more or less N than a stoichiometric face has was priced at whichever end of the semiconductor's range of chemical potentials favours it least"], "electron_barrier_eV": 2.38, "hole_barrier_eV": 3.23, "hse06_band_gap_eV": 5.61, "interface_energy_J_per_m2": 2.51, "interface_energy_with_no_reservoir_J_per_m2": 2.58, "values_are": "means over the cells", "cells_without_a_result": 0, "barrier_standard_error_eV": 0.27, "barrier_standard_error_is": "from the 0.27 eV by which such a contact's cells usually scatter", "chemical_potentials_against_the_elements_eV": {"Al": -1.63, "N": -1.63, "Ta": -0.14, "Co": -0.28}, "cells": [{"contact_face": "(100)", "contact_strains_percent": [2.2, 0.2], "area_angstrom2": 30.9, "formula": "Al37Co9N37Ta20", "electron_barrier_eV": 2.38, "hole_barrier_eV": 3.23, "interface_energy_J_per_m2": 2.51, "k_mesh": [6, 4, 1], "largest_force_eV_per_angstrom": 0.081, "relaxation_settled": true, "thickest_mixed_layer_angstrom": 0.0, "contact_atoms": 29, "contact_atoms_over_3.6_angstrom_from_the_semiconductors": 18, "structure_from_the_learned_potential": {"lattice_angstrom": [[0.0, 4.974, 0.0], [-6.212, 0.0, 0.0], [1.309, -2.361, 40.281]], "species": ["Ta", "Ta", "Co", "Co", "Ta", "Ta", "Ta", "Ta", "Al", "N", "Al", "N", "N", "Al", "Al", "N", "Al", "N", "N", "Al", "N", "N", "Al", "Al", "Al", "N", "Al", "N", "Al", "N", "Al", "N", "Al", "N", "Al", "N", "Al", "N", "Al", "N", "Al", "N", "Al", "N", "Al", "N", "Al", "N", "Al", "N", "Al", "N", "Al", "N", "Al", "N", "Al", "N", "Al", "N", "Al", "N", "Al", "N", "Al", "Al", "N", "N", "N", "N", "Al", "Al", "Al", "Al", "N", "N", "N", "Al", "N", "Al", "Al", "N", "Ta", "Ta", "Ta", "Co", "Ta", "Co", "Co", "Ta", "Ta", "Ta", "Ta", "Co", "Co", "Ta", "Ta", "Ta", "Ta", "Co", "Co", "Ta", "Ta"], "cartesian_positions_angstrom": [[-0.319, 0.492, -16.083], [-4.672, 2.972, -15.938], [-2.454, 1.768, -15.228], [-2.442, 4.19, -15.202], [-4.607, 0.481, -14.054], [-0.095, 2.986, -13.347], [-1.566, 0.534, -13.446], [-3.242, 2.968, -13.116], [-6.127, 4.991, -11.256], [-6.184, 3.094, -11.243], [-3.172, 0.052, -11.181], [-3.142, 3.122, -11.093], [-1.532, 0.611, -10.405], [-1.534, 2.51, -10.343], [-4.691, 2.495, -10.268], [-4.675, 0.619, -10.255], [-1.545, 4.977, -8.534], [-1.543, 3.08, -8.551], [-4.672, 3.084, -8.5], [-4.665, 4.974, -8.467], [-3.092, 0.598, -7.639], [-0.014, 0.598, -7.625], [-3.1, 2.497, -7.623], [-0.01, 2.494, -7.604], [-0.004, 0.012, -5.815], [-0.003, 3.089, -5.83], [-3.101, 0.013, -5.821], [-3.104, 3.088, -5.841], [-1.553, 2.501, -4.931], [-1.553, 0.602, -4.931], [-4.659, 2.501, -4.931], [-4.659, 0.602, -4.931], [-4.659, 0.014, -3.138], [-4.659, 3.089, -3.138], [-1.553, 0.014, -3.138], [-1.553, 3.089, -3.138], [0.0, 2.501, -2.242], [0.0, 0.602, -2.242], [-3.106, 2.501, -2.242], [-3.106, 0.602, -2.242], [-3.106, 0.014, -0.448], [-3.106, 3.089, -0.448], [0.0, 0.014, -0.448], [0.0, 3.089, -0.448], [-4.659, 2.501, 0.448], [-4.659, 0.602, 0.448], [-1.553, 2.501, 0.448], [-1.553, 0.602, 0.448], [-1.553, 0.014, 2.242], [-1.553, 3.089, 2.242], [-4.659, 0.014, 2.242], [-4.659, 3.089, 2.242], [-3.106, 2.501, 3.138], [-3.106, 0.602, 3.138], [0.0, 2.501, 3.138], [0.0, 0.602, 3.138], [0.0, 0.014, 4.931], [0.0, 3.089, 4.931], [-3.106, 0.014, 4.931], [-3.106, 3.089, 4.931], [-1.553, 2.501, 5.817], [-1.553, 0.603, 5.837], [-4.659, 2.5, 5.82], [-4.658, 0.601, 5.835], [-4.655, 4.983, 7.612], [-1.55, 4.985, 7.615], [-1.555, 3.088, 7.626], [-4.661, 3.085, 7.634], [-6.203, 0.599, 8.524], [-3.106, 0.595, 8.531], [-3.102, 2.492, 8.503], [-0.01, 2.496, 8.506], [-6.199, 4.984, 10.294], [-3.09, 4.98, 10.305], [-3.114, 3.088, 10.324], [-0.024, 3.095, 10.332], [-1.525, 0.648, 11.157], [-4.681, 2.501, 11.158], [-4.647, 0.571, 11.229], [-1.573, 2.542, 11.287], [-1.535, 5.062, 12.924], [-4.735, 2.645, 13.022], [-4.472, 0.552, 13.304], [-3.054, 3.112, 14.125], [-6.195, 2.786, 14.552], [-0.062, 0.221, 14.789], [-2.352, 0.763, 15.382], [-4.357, 4.268, 15.977], [-4.491, 1.757, 16.008], [-2.151, 3.103, 17.092], [-0.203, 0.648, 17.284], [-5.233, 3.117, 18.143], [-3.326, 0.608, 18.182], [-1.197, 1.894, 19.154], [-1.2, 4.329, 19.135], [-3.309, 3.1, 20.122], [-5.287, 0.61, 20.142], [-2.228, 0.614, 21.155], [-0.185, 3.103, 21.17], [-4.297, 4.361, 22.224], [-4.297, 1.848, 22.219], [-0.174, 0.626, 23.072], [-2.249, 3.096, 23.15]]}, "structure_relaxed_in_r2scan": {"lattice_angstrom": [[0.0, 4.974, 0.0], [-6.212, 0.0, 0.0], [1.306, -2.472, 40.235]], "species": ["Ta", "Ta", "Co", "Co", "Ta", "Ta", "Ta", "Ta", "Al", "N", "Al", "N", "N", "Al", "Al", "N", "Al", "N", "N", "Al", "N", "N", "Al", "Al", "Al", "N", "Al", "N", "Al", "N", "Al", "N", "Al", "N", "Al", "N", "Al", "N", "Al", "N", "Al", "N", "Al", "N", "Al", "N", "Al", "N", "Al", "N", "Al", "N", "Al", "N", "Al", "N", "Al", "N", "Al", "N", "Al", "N", "Al", "N", "Al", "Al", "N", "N", "N", "N", "Al", "Al", "Al", "Al", "N", "N", "N", "Al", "N", "Al", "Al", "N", "Ta", "Ta", "Ta", "Co", "Ta", "Co", "Co", "Ta", "Ta", "Ta", "Ta", "Co", "Co", "Ta", "Ta", "Ta", "Ta", "Co", "Co", "Ta", "Ta"], "cartesian_positions_angstrom": [[-0.319, 0.51, -16.075], [-4.66, 3.007, -15.942], [-2.473, 1.765, -15.224], [-2.472, 4.224, -15.162], [-4.594, 0.518, -14.057], [-0.076, 3.011, -13.301], [-1.547, 0.579, -13.472], [-3.255, 2.979, -13.117], [-6.128, 5.02, -11.268], [-6.196, 3.108, -11.231], [-3.16, 0.074, -11.211], [-3.142, 3.138, -11.085], [-1.526, 0.624, -10.376], [-1.546, 2.511, -10.351], [-4.688, 2.499, -10.279], [-4.669, 0.629, -10.254], [-1.544, 4.985, -8.55], [-1.543, 3.088, -8.541], [-4.672, 3.092, -8.497], [-4.663, 4.982, -8.49], [-3.092, 0.602, -7.633], [-0.011, 0.602, -7.619], [-3.1, 2.503, -7.632], [-0.009, 2.499, -7.614], [-0.004, 0.013, -5.826], [-0.002, 3.089, -5.825], [-3.101, 0.015, -5.832], [-3.104, 3.088, -5.836], [-1.553, 2.501, -4.931], [-1.553, 0.602, -4.931], [-4.659, 2.501, -4.931], [-4.659, 0.602, -4.931], [-4.659, 0.014, -3.138], [-4.659, 3.089, -3.138], [-1.553, 0.014, -3.138], [-1.553, 3.089, -3.138], [0.0, 2.501, -2.242], [0.0, 0.602, -2.242], [-3.106, 2.501, -2.242], [-3.106, 0.602, -2.242], [-3.106, 0.014, -0.448], [-3.106, 3.089, -0.448], [0.0, 0.014, -0.448], [0.0, 3.089, -0.448], [-4.659, 2.501, 0.448], [-4.659, 0.602, 0.448], [-1.553, 2.501, 0.448], [-1.553, 0.602, 0.448], [-1.553, 0.014, 2.242], [-1.553, 3.089, 2.242], [-4.659, 0.014, 2.242], [-4.659, 3.089, 2.242], [-3.106, 2.501, 3.138], [-3.106, 0.602, 3.138], [0.0, 2.501, 3.138], [0.0, 0.602, 3.138], [0.0, 0.014, 4.931], [0.0, 3.089, 4.931], [-3.106, 0.014, 4.931], [-3.106, 3.089, 4.931], [-1.553, 2.504, 5.828], [-1.553, 0.606, 5.832], [-4.66, 2.504, 5.831], [-4.658, 0.605, 5.828], [-4.657, 4.996, 7.619], [-1.552, 4.998, 7.625], [-1.558, 3.099, 7.624], [-4.666, 3.097, 7.629], [-6.204, 0.616, 8.518], [-3.108, 0.612, 8.522], [-3.108, 2.509, 8.518], [-0.014, 2.513, 8.526], [-6.197, 5.006, 10.308], [-3.097, 5.002, 10.317], [-3.125, 3.113, 10.31], [-0.031, 3.121, 10.329], [-1.526, 0.668, 11.133], [-4.686, 2.529, 11.173], [-4.651, 0.613, 11.222], [-1.59, 2.564, 11.288], [-1.574, 5.193, 12.939], [-4.754, 2.736, 13.021], [-4.444, 0.529, 13.308], [-3.008, 3.069, 14.09], [-6.15, 2.801, 14.565], [-0.055, 0.255, 14.807], [-2.343, 0.705, 15.444], [-4.358, 4.23, 15.966], [-4.494, 1.679, 15.993], [-2.136, 3.039, 17.078], [-0.16, 0.534, 17.305], [-5.171, 3.012, 18.113], [-3.297, 0.525, 18.214], [-1.172, 1.801, 19.138], [-1.187, 4.238, 19.134], [-3.296, 3.007, 20.113], [-5.278, 0.522, 20.12], [-2.202, 0.526, 21.169], [-0.198, 3.013, 21.177], [-4.288, 4.268, 22.19], [-4.291, 1.761, 22.19], [-0.19, 0.534, 23.074], [-2.258, 3.013, 23.122]]}}], "notes_on_the_results": {"notes": ["the search could add or remove atoms at the chemical potentials given, as if from a reservoir, and the interface energy includes what that gained; had the two crystals been their only source, with pure elements left over, the same cells would give 2.58 J/m², or less if those elements reacted in turn"]}, "run_times": ["structure search with the learned potential PET-MAD (103 atoms): 475 s on 16 vCPUs (AMD EPYC).", "r²SCAN relaxation in our DFT code (103 atoms): 203 s on 16 vCPUs (AMD EPYC).", "r²SCAN single point in our DFT code (103 atoms): 520 s on 16 vCPUs (Intel Xeon)."]}